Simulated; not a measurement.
{"formula": "MgTi4Pt5", "space_group": "P4/mmm", "property": "Bader charges", "method": {"name": "r²SCAN, with Bader's analysis of the density", "program": "our DFT code", "known_error": "In our tests on over 100 crystals, our DFT code's and VASP's mean charges of an element differed by 0.01 e in the median, and by about 0.3 e at most, in perchlorates, where our DFT code's match a calculation with all the electrons."}, "notes": ["Sites are numbered by element in the order of the structure's list, and are given only where an element's atoms differ by 0.05 e or more.", "A Bader charge is not an oxidation state: in a salt it's usually smaller, and in an alloy it also counts how the atoms share the space.", "Our own script averages the atoms' charges, and gives any maximum of the density on a bond between two like atoms of a non-metal or metalloid to those atoms.", "Electrons between the atoms, as in an electride, count as an atom's unless the density has a maximum there.", "The values leave out spin–orbit coupling.", "The remaining notes are on the crystal's structure and ground state.", "r²SCAN can give a metal moments that are too large, or that the real one lacks, and can choose the wrong order."], "caution": "The crystal's structure or ground state is in some doubt; see the notes after the results.", "values": {"mean_charges_e": {"Mg": 1.6, "Ti": 1.43, "Pt": -1.47}, "charges_of_unlike_sites_e": {"Pt1": -1.41, "Pt2": -1.54, "Pt3": -1.42}, "mean_basin_volumes_Å3": {"Mg": 5.2, "Ti": 9.7, "Pt": 22.0}}, "structure": {"cell": {"a": 2.844, "c": 19.038}, "sites": [["Mg", "1a", 0, 0, 0], ["Ti", "2g", 0, 0, 0.1971], ["Ti", "2g", 0, 0, 0.399], ["Pt", "1d", 0.5, 0.5, 0.5], ["Pt", "2h", 0.5, 0.5, 0.1004], ["Pt", "2h", 0.5, 0.5, 0.2983]], "relaxed_in": "r²SCAN", "starting_structure": "a calculated one from the Alexandria database"}, "ground_state": {"method": "r²SCAN", "program": "our DFT code", "energy_above_hull_meV_per_atom": 14, "magnetic_order": "antiferromagnetic", "kind_of_order_is_decided_in_this_method": false}, "notes_on_the_results": {"notes": ["The remaining notes are on the crystal's structure and ground state.", "The magnetic order is undecided, since the lowest states are too close to rank with confidence."]}, "run_times": {"this_property": ["Our DFT code, r²SCAN single point with Bader charges (20 atoms, 288 k-points, spin-polarised): 24 s on 16 vCPUs (AMD EPYC)."]}}